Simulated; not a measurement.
{"formula": "La4Te3", "space_group": "C2/m", "property": "relaxed structure and formation energy", "method": {"name": "r²SCAN+rVV10", "program": "dft", "known_error": "On compounds with a large volume per atom in our tests, it missed measured formation enthalpies by 0.06 eV per atom and volumes by 1.7% on average. Its competing phases and elements may have used any of our builds. Put on one zero, their energies agreed within 0.13 meV per atom in nine of ten, but about one magnetic run in fifty ended in another state."}, "notes": ["A learned potential took the relaxation's first steps, and DFT finished it. No distortion of lower symmetry was looked for, except any that an order of spins or orbitals brings, so the crystal may be unstable against one.", "The values with spin–orbit coupling rest on a further run, with no atom moved and the spins started along c. All the others leave it out.", "The hull is built from a list of measured and predicted phases of these elements, in the same method. Most of those were relaxed by a learned potential and then loosely by DFT, which in a few left the potential's cell as it was.", "The states at the Fermi level are averaged over about 0.1 eV.", "A label such as La1 counts that element's sites, in the structure's order.", "The formation energy is relative to double hcp La and trigonal Te."], "caution": "Some of these results are doubtful; see the notes after them.", "structure": {"cell": {"a": 7.636, "b": 4.402, "c": 15.055, "beta": 100.05}, "sites": [["La", "4i", 0.1377, 0, 0.3989], ["La", "4i", 0.2872, 0, 0.8679], ["Te", "2a", 0, 0, 0], ["Te", "4i", 0.4256, 0, 0.2661]], "relaxed_in": "r²SCAN+rVV10", "before_relaxation": {"source": "a calculated one from the Alexandria database", "space_group": "R-3m", "cell": {"a": 4.441, "c": 44.321}, "sites": [["La", "6c", 0, 0, 0.1315], ["La", "6c", 0, 0, 0.3788], ["Te", "3a", 0, 0, 0], ["Te", "6c", 0, 0, 0.2449]]}}, "values": {"formation_energy_eV_per_atom": -1.508, "energy_above_hull_meV_per_atom": 74, "cohesive_energy_eV_per_atom": 5.0, "band_gap_eV": 0.0, "states_at_fermi_level_per_eV_per_atom": 0.63, "unenhanced_sommerfeld_coefficient_mJ_per_K2_per_mol_of_atoms": 1.49, "density_g_per_cm3": 6.25, "volume_Å3_per_atom": 35.59, "magnetic_order": "antiferromagnetic", "kind_of_order_is_decided_in_this_method": false, "net_moment_μB_per_formula_unit": 0.0, "formation_energy_with_spin_orbit_eV_per_atom": -1.503, "band_gap_with_spin_orbit_eV": 0.0, "states_at_fermi_level_with_spin_orbit_per_eV_per_atom": 0.63, "dimensions_of_bonding": 3, "is_polar": false, "nearest_neighbours_Å": {"La–Te": 3.21}, "neighbours": {"La1": "3 Te at 3.22 Å and 3 La (2 at 3.90 and 1 at 3.99 Å)", "La2": "6 Te (3 at 3.21 and 3 at 3.23 Å) [LaTe₆ octahedron, angles 86 to 94°]", "Te1": "6 La at 3.21 Å", "Te2": "6 La (3 at 3.22 and 3 at 3.23 Å)"}, "lowest_mixture_of_other_formulas": [{"formula": "LaTe", "space_group": "Fm-3m", "share_of_atoms": 0.571, "formation_energy_eV_per_atom": -1.842, "structure_is_from": "the Materials Project"}, {"formula": "La2Te", "space_group": "I4/mmm", "share_of_atoms": 0.429, "formation_energy_eV_per_atom": -1.236, "structure_is_from": "Alexandria"}], "energy_above_that_mixture_meV_per_atom": 74}, "notes_on_the_results": {"notes": ["The crystal's structure is within 0.1 Å of space group R-3m.", "The crystal's relaxation began in space group R-3m with 7 atoms in the primitive cell, and didn't keep that symmetry.", "Through its 3 Te, La1 shares edges with 3 La, and corners with 9 La (La–Te–La 86 to 180°). Through its 6 Te, La2 shares edges with 12 La, and corners with 6 La (La–Te–La 180°).", "Another structure of this formula, one from Alexandria in space group I-43d, lies 44 meV per atom below the crystal. That structure has a formation energy of −1.552 eV per atom and 31.6 Å³ per atom, and is listed with 14 atoms in its primitive cell. On its own mesh of k-points, that structure's gap is zero in r²SCAN+rVV10.", "The magnetic order is undecided, since a start with parallel spins from this structure ends lower. Only some starts reach its moments, and DFT often gives such a metal moments that the real one lacks, so this one's may not be real.", "Against the structure on which the magnetic orders were first compared, the lowest one's relaxation strains the crystal by up to 8.4% and shifts atoms by up to 0.99 Å.", "Relaxed from the crystal's structure, a start with parallel spins ends as low or lower, so the magnetic order is in doubt."]}, "run_times": {"relaxation_and_ground_state": ["The learned potential PET-MAD, first guess at the structure, which DFT may not use (7 atoms): 8 s on 4 vCPUs (AMD EPYC).", "r²SCAN+rVV10 single point, 6 runs (7 atoms): from 10 s (128 k-points, light settings) to 44 s (128 k-points, spin-polarised, light settings) on 4 vCPUs (Intel Xeon), summing to 2.8 min.", "r²SCAN+rVV10 single point, 8 runs (14 atoms): from 11 s (64 k-points, light settings) to 34 s (64 k-points, spin-polarised, light settings) on 16 vCPUs (Intel Xeon), summing to 3.0 min.", "r²SCAN+rVV10 relaxation, 10 runs: from 14 s (7 atoms, 512 k-points, 4 steps) to 2.2 min (14 atoms, 256 k-points, spin-polarised, 4 steps) on 16 vCPUs (Intel Xeon), summing to 10 min.", "r²SCAN+rVV10 single point with band energies (14 atoms, 256 k-points, bands at 156 k-points, spin-polarised): 3.5 min on 16 vCPUs (Intel Xeon).", "r²SCAN+rVV10 single point with density of states (14 atoms, 49 k-points, 392-point k-mesh for the density of states, spin-polarised): 85 s on 16 vCPUs (Intel Xeon).", "r²SCAN+rVV10+SOC single point with density of states (14 atoms, 49 k-points, 392-point k-mesh for the density of states): 6.2 min on 16 vCPUs (Intel Xeon).", "Together these used 6.7 vCPU-hours."]}}